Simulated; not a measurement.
{"formula": "Pd2Ag3Au2", "space_group": "C2/m", "property": "relaxed structure and formation energy", "method": {"name": "r²SCAN", "program": "dft", "known_error": "On alloys and other crystals with few anions or none in our tests, it missed measured formation enthalpies by 0.05 eV per atom and volumes by 1.5% on average. Its competing phases and elements may have used any of our builds. Put on one zero, their energies agreed within 0.13 meV per atom in nine of ten, but about one magnetic run in fifty ended in another state."}, "notes": ["A learned potential took the relaxation's first steps, and DFT finished it. No distortion of lower symmetry was looked for, except any that an order of spins or orbitals brings, so the crystal may be unstable against one.", "The values with spin–orbit coupling rest on a further run, with no atom moved. All the others leave it out.", "The hull is built from a list of measured and predicted phases of these elements, in the same method. Most of those were relaxed by a learned potential and then loosely by DFT, which in a few left the potential's cell as it was.", "In our tests the cohesive energies of 22 transition metals missed by 0.4 eV per atom on average, and a compound carries its elements' errors in proportion.", "The states at the Fermi level are averaged over about 0.1 eV.", "A label such as Ag1 counts that element's sites, in the structure's order.", "The formation energy is relative to fcc Pd (ferromagnetic in r²SCAN, unlike the real metal; the moments lower that metal by about 10 meV per Pd atom), fcc Ag and fcc Au.", "Our list of phases has no other structure of this formula, so none was compared."], "structure": {"cell": {"a": 9.015, "b": 4.074, "c": 6.389, "beta": 98.43}, "sites": [["Pd", "4i", 0.286, 0, 0.8596], ["Ag", "2a", 0, 0, 0], ["Ag", "4i", 0.1437, 0, 0.4283], ["Au", "4i", 0.4268, 0, 0.2814]], "relaxed_in": "r²SCAN", "before_relaxation": {"source": "a calculated one from the Alexandria database", "space_group": "C2/m", "cell": {"a": 9.125, "b": 4.11, "c": 6.463, "beta": 98.57}, "sites": [["Pd", "4i", 0.2856, 0, 0.86], ["Ag", "2a", 0, 0, 0], ["Ag", "4i", 0.1439, 0, 0.4282], ["Au", "4i", 0.4269, 0, 0.2813]]}}, "values": {"formation_energy_eV_per_atom": -0.114, "energy_above_hull_meV_per_atom": 3, "cohesive_energy_eV_per_atom": 3.49, "band_gap_eV": 0.0, "states_at_fermi_level_per_eV_per_atom": 0.29, "unenhanced_sommerfeld_coefficient_mJ_per_K2_per_mol_of_atoms": 0.67, "density_g_per_cm3": 13.31, "volume_Å3_per_atom": 16.58, "magnetic_order": "none", "formation_energy_with_spin_orbit_eV_per_atom": -0.113, "band_gap_with_spin_orbit_eV": 0.0, "states_at_fermi_level_with_spin_orbit_per_eV_per_atom": 0.29, "dimensions_of_bonding": 3, "is_polar": false, "nearest_neighbours_Å": {"Pd–Au": 2.81, "Ag–Ag": 2.85, "Ag–Au": 2.85}, "neighbours": {"Pd": "4 Au (1 at 2.81, 2 at 2.85 and 1 at 2.86 Å), 6 Ag (1 at 2.85, 3 at 2.86 and 2 at 2.88 Å) and 2 Pd at 2.85 Å [cuboctahedron]", "Ag1": "2 Ag at 2.85 Å, 6 Pd (2 at 2.85 and 4 at 2.86 Å) and 4 Au at 2.86 Å [cuboctahedron]", "Ag2": "5 Au (1 at 2.85, 2 at 2.88 and 2 at 2.89 Å), 4 Ag (3 at 2.85 and 1 at 2.87 Å) and 3 Pd (1 at 2.86 and 2 at 2.88 Å) [cuboctahedron]", "Au": "4 Pd (1 at 2.81, 2 at 2.85 and 1 at 2.86 Å), 7 Ag at 2.85 to 2.89 Å and 1 Au at 2.91 Å [cuboctahedron]"}, "lowest_mixture_of_other_formulas": [{"formula": "PdAg2Au", "space_group": "P4/mmm", "share_of_atoms": 0.667, "formation_energy_eV_per_atom": -0.116, "structure_is_from": "Alexandria"}, {"formula": "Pd3Ag3Au2", "space_group": "Pmmm", "share_of_atoms": 0.191, "formation_energy_eV_per_atom": -0.113, "structure_is_from": "Alexandria"}, {"formula": "Pd2AgAu3", "space_group": "Fddd", "share_of_atoms": 0.143, "formation_energy_eV_per_atom": -0.126, "structure_is_from": "Alexandria"}], "energy_above_that_mixture_meV_per_atom": 3}, "notes_on_the_results": {"notes": ["The relaxed crystal is itself among the listed phases, one from Alexandria.", "No lower state came from starting with parallel spins."]}, "run_times": {"relaxation_and_ground_state": ["The learned potential PET-MAD, first guess at the structure, which DFT may not use (7 atoms): 9 s on 4 vCPUs (AMD EPYC).", "r²SCAN single point, 4 runs (7 atoms): from 11 s (288 k-points, light settings) to 19 s (288 k-points, spin-polarised, light settings) on 4 vCPUs (AMD EPYC), summing to 54 s.", "r²SCAN single point (7 atoms, 784 k-points): 8 s on 16 vCPUs (AMD EPYC).", "r²SCAN relaxation, 2 runs (7 atoms): 14 s (360 k-points, 6 steps) and 17 s (784 k-points, 4 steps) on 16 vCPUs (AMD EPYC).", "r²SCAN single point with band energies (7 atoms, 400 k-points, bands at 546 k-points): 15 s on 16 vCPUs (AMD EPYC).", "r²SCAN single point with density of states (7 atoms, 192 k-points, 1,536-point k-mesh for the density of states): 9 s on 16 vCPUs (AMD EPYC).", "r²SCAN+SOC single point with density of states (7 atoms, 192 k-points, 1,536-point k-mesh for the density of states): 37 s on 16 vCPUs (AMD EPYC).", "Together these used 31 vCPU-minutes."]}}